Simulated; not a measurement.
{"formula": "NaF", "space_group": "Fm-3m", "property": "the optical frequencies, with the atoms that move in each", "method": {"name": "lattice dynamics at Γ, starting from the crystal as relaxed in rVV10", "program": "VASP 6.6.1", "run_in": "rVV10", "as_run": ["VASP calculated the vibrations at Γ from displacements in rVV10, for the relaxed crystal."], "in_general": "The harmonic frequencies at the zone centre of the primitive cell are calculated in the ground state's own method and magnetic order, for a metal or an insulator. They leave out the longitudinal shift, anharmonicity and the rest of the zone, so they can't show that a crystal is stable. Against 15 or more crystals' measurements, r²SCAN's and HSE06's highest frequency was typically 2 or 3% off, more if soft. Our DFT code gives the force constants, or VASP the forces on displaced atoms, from which our own scripts take them. The scripts impose the crystal's symmetry and the acoustic sum rule, and find the modes."}, "notes": ["VASP calculated the vibrations at Γ from displacements in rVV10, for the relaxed crystal."], "values": {"lowest_optical_vibration_at_Γ_in_cm⁻¹": 255, "highest_vibration_at_Γ_without_the_longitudinal_shift_in_cm⁻¹": 255}, "structure": {"cell": {"a": 4.634}, "sites": [["Na", "4a", 0, 0, 0], ["F", "4b", 0.5, 0.5, 0.5]], "relaxed_in": "rVV10", "starting_structure": "a measured one from the Crystallography Open Database"}, "notes_on_the_results": {"notes": ["Optical vibrations at Γ in cm⁻¹: 255 (×3). Its kinetic energy is 55% F and 45% Na. In a polar crystal these are the transverse frequencies.", "Each element's frequency in cm⁻¹, if one of its atoms moved in every primitive cell, all in step, with the other atoms held, as a root mean square over sites and directions: Na 172 and F 189. That leaves out the forces between an atom and its own copies, the nearest 3.3 Å away, so an atom that moved alone could be far faster. The root mean square of all the frequencies at Γ, with the three acoustic ones as zero, is 180 cm⁻¹."]}, "run_times": {"this_calculation": ["VASP, rVV10 forces in one displaced cell for Γ phonons, 2 runs (2 atoms, 7×7×7 k-mesh): 12 to 15 s each on 16 vCPUs (AMD EPYC)."]}}